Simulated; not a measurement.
{"formula": "AgCuCdSiTe4", "space_group": "I-4", "property": "point defect", "of": {"defect": "Mg on Cu's site"}, "method": {"name": "r²SCAN+rVV10 supercell at one k-point, searched from several starting structures in PBEsol, corrected for its size, and set against HSE06's band edges", "program": "VASP 6.6.1, with our DFT code for the band edges and the permittivity, and pydefect 0.10.1 for the correction", "known_error": "Twenty donors' levels were 0.15 eV from measured ones on average, but the seven deeper than 0.1 eV were 0.4 off and the worst 1.4; formation energies were 0.5 eV off for Schottky and Frenkel pairs, nearly all in halides, and a like calculation of neutral oxygen vacancies was 0.8 eV off."}, "notes": ["Charges from +1 to −1 were calculated, in a supercell of 48 atoms whose images lie 11.5 Å apart. There, at one mean-value k-point, away from Γ, VASP relaxed eight defect structures with PBEsol, and then, with r²SCAN+rVV10, the best at each charge that the defect held. A relaxation stops, often at its first step in the second functional, once it is predicted to gain under 4 meV more in the first or 8 meV in the second, and that gain is counted. One that runs out of steps may have up to 50 meV left. The size correction (after Kumagai and Oba) uses a static permittivity of 11.9 to 12.7 by axis.", "Only the nearest neighbours are listed, so longer bonds may be left out.", "The remaining notes are on the crystal's structure and ground state.", "r²SCAN+rVV10 puts Cu's and Ag's filled d levels too high, so such a compound's gap is typically 0.6 to 1.1 eV too narrow, and can close.", "With spin–orbit coupling a gap in r²SCAN+rVV10 is usually too narrow, so it needn't be nearer the real one than the gap without."], "caution": "Some of these results are doubtful; see the notes after them.", "values": {"host_band_gap_eV": 1.16, "stable_charges": [1, 0], "transition_levels": [{"charges": "+1/0", "above_valence_band_eV": 1.15, "below_conduction_band_eV": 0.01, "kind": "shallow donor"}], "formation_energy_with_fermi_level_at_valence_band_top_eV": {"+1": 0.17, "0": 1.32}, "formation_energy_with_fermi_level_in_mid_gap_eV": 0.75, "growth_for_these_energies": {"favours_the_defect": "most", "chemical_potentials_from_elements_at_0_K_eV": {"Mg": -2.12, "Cu": -0.22}, "in_equilibrium_with": ["the phases into which the crystal would decompose, in its place", "solid CdTe from the Materials Project", "solid Si₂Te₃ from our own calculations", "solid Ag₈SiTe₆ from Alexandria", "solid Cu₃SiTe₄ from Alexandria", "solid MgTe₂ from the Materials Project"]}}, "structure": {"cell": {"a": 6.231, "c": 12.021}, "sites": [["Ag", "2a", 0, 0, 0], ["Cu", "2b", 0, 0, 0.5], ["Cd", "2c", 0, 0.5, 0.25], ["Si", "2d", 0, 0.5, 0.75], ["Te", "8g", 0.2151, 0.2581, 0.6214]], "relaxed_in": "r²SCAN+rVV10", "starting_structure": "a calculated one from the Open Quantum Materials Database"}, "ground_state": {"method": "r²SCAN+rVV10", "program": "our DFT code", "energy_above_hull_meV_per_atom": 12, "magnetic_order": "none"}, "notes_on_the_results": {"notes": ["Aligned by the mean electrostatic potential, HSE06's valence-band top lies 0.37 eV below r²SCAN+rVV10's, and its conduction-band bottom 0.15 eV above r²SCAN+rVV10's, whose gap is 0.64 eV with the supercell's settings. These values leave out spin–orbit coupling, which narrows the ground state's gap by 0.18 eV. Unless it is said below, a deep level stays put while those edges move, so its depth changes by that edge's shift.", "The level (+1/0) is shallow: no deeper state of its electron was found by a search that began in PBEsol, and a hydrogen-like model with a calculated band mass of 0.12 free-electron masses binds it by roughly 0.01 eV.", "At a charge of +1, it has 4 Te at 2.74 Å, where Cu had 4 Te at 2.55 Å.", "These energies put the crystal 12 meV per atom above its competing phases of other formulas, which is within the functional's error, so it is taken as level with them, which narrows the chemical potentials' range or fixes them.", "At a charge of −1 the extra electrons spread widely from each of the search's usual starting structures that settled in PBEsol, whose conduction band lies too low. So four distorted starting structures were relaxed again at a k-point where that band lies 0.24 eV higher. None gave a settled structure with those electrons localised in the gap. A DX centre isn't ruled out.", "With the Fermi level at the valence-band top, the formation energy is 3.47 eV at a charge of −1. By these runs that charge is never stable, and in a larger cell the defect may not keep it."]}, "run_times": {"this_property": ["Our DFT code, r²SCAN single point, 2 runs (8 atoms): 13 s (36 k-points) and 16 s (200 k-points) on 4 vCPUs.", "Our DFT code, r²SCAN single point with band energies, 3 runs (8 atoms): from 21 s (5×5×5 k-mesh, bands at 3 k-points) to 62 s (5×5×5 k-mesh, bands at 87 k-points) on 4 vCPUs (Intel Xeon), summing to 1.8 min.", "Our DFT code, HSE06 single point with band energies (8 atoms, 75 k-points, bands at 1 k-point): 65 s on 16 vCPUs (AMD EPYC).", "Our DFT code, HSE06 single point (8 atoms, 75 k-points): 52 s on 16 vCPUs (AMD EPYC).", "Our DFT code, r²SCAN DFPT Γ-point phonons, permittivity and Born charges with their ground state (8 atoms, 200 k-points, further k-points of its own for the field's response): 1.9 min on 16 vCPUs (AMD EPYC).", "pydefect, finite-size charge corrections, 9 runs: 2 to 3 s each on 4 vCPUs, summing to 21 s.", "Its runs, timed or not, include those on the perfect crystal, and any on an element, but not those behind its hull of competing phases."]}}